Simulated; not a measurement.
{"formula": "MgPd2", "space_group": "Pnma", "property": "Bader charges", "method": {"name": "r²SCAN, with Bader's analysis of the density", "program": "our DFT code", "known_error": "In our tests on over 100 crystals, our DFT code's and VASP's mean charges of an element differed by 0.01 e in the median, and by about 0.3 e at most, in perchlorates, where our DFT code's match a calculation with all the electrons."}, "notes": ["Sites are numbered by element in the order of the structure's list, and are given only where an element's atoms differ by 0.05 e or more.", "A Bader charge is not an oxidation state: in a salt it's usually smaller, and in an alloy it also counts how the atoms share the space.", "Our own script averages the atoms' charges, and gives any maximum of the density on a bond between two like atoms of a non-metal or metalloid to those atoms.", "Electrons between the atoms, as in an electride, count as an atom's unless the density has a maximum there."], "structure": {"cell": {"a": 5.47, "b": 4.145, "c": 8.09}, "sites": [["Mg", "4c", 0.1663, 0.25, 0.0978], ["Pd", "4c", 0.0695, 0.25, 0.7642], ["Pd", "4c", 0.157, 0.25, 0.4272]], "relaxed_in": "r²SCAN", "starting_structure": "a calculated one from the Materials Project"}, "values": {"mean_charges_e": {"Mg": 1.6, "Pd": -0.8}, "charges_of_unlike_sites_e": {"Pd1": -0.76, "Pd2": -0.84}, "mean_basin_volumes_Å3": {"Mg": 5.4, "Pd": 20.2}}, "ground_state": {"method": "r²SCAN", "program": "our DFT code", "energy_above_hull_meV_per_atom": 0, "magnetic_order": "none"}, "run_times": {"this_property": ["Our DFT code, r²SCAN single point with Bader charges (12 atoms, 490 k-points): 33 s on 4 vCPUs (AMD EPYC)."]}}